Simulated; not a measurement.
{"kind": "a ferroelectric domain wall's energy and its barrier to moving", "material": "GaN", "phase": "wurtzite (P6₃mc), whose non-polar parent has flat hexagonal layers. That phase is assumed, and needn't be the stable one, nor switch in practice", "condition": "a bulk crystal strained across its polar axis, by −2% in both directions, with c relaxed, as in a film", "wall": "180° wall on (10-10), the zigzag inversion boundary IDB*", "method": "Plane-wave PAW DFT at 0 K, with no applied field and no zero-point energy, in our DFT code, whose builds are named with the runs below. The main method is r²SCAN+rVV10, on whose forces the structures were relaxed. The periodic cell has 36 sites and two walls, and is 24 Å long. Its first two vectors are the single domain's, and its third was free, under that domain's own stress, so that the energies are enthalpies. The two domains were joined at a plane and relaxed, from 3 starts. The learned potential PET-MAD then relaxed 15 shaken or shifted copies of one wall, and found no other low form that passed our tests. The step is a climbing elastic band of 7 images, on which one wall moves by 2.70 Å to its next like place, everywhere at once. PET-MAD relaxed 4 starting paths, and DFT 2 of them, with steps that the potential proposed. All that was done again in r²SCAN and PBEsol, each from its own relaxed crystal. The values in LDA and HSE06 are single points on the main method's structures, stretched to each one's own lattice, which tend to agree better than separate relaxations would. Our DFT code's energies are on a 4×6×1 k-mesh through Γ, where the relaxations had it shifted, at a cutoff of 540 eV (510 in HSE06). Its search for lower electronic states was on for each of those points, which were closed shells, without spin. A real wall moves far more easily, by small nuclei and with the help of heat.", "numerical_checks": "In a few early wurtzites and PbTiO₃, VASP's wall energies and barriers on the same structures lay within 3% of these. In 19 walls a search three times as wide changed no energy by over 0.1%, and lowered no barrier by over 3.4 mJ/m² (7%). In short cells of 17 wurtzites and PbTiO₃ the RPA's wall energies lay 3 to 14% over r²SCAN's, and its barriers within 9%. In AgI, CuI and CuBr its energies were 25 to 290% higher, and its barriers up to 41%. In nine fluorites its energies lay within 3%, but for the Pbca wall's, which were about 10 mJ/m² (35 to 71%) lower, and its barriers were up to 54% higher. In longer cells GaN's values moved by under 1%, and the energy and barrier of PbTiO₃'s 90° wall by 1.5 and 11%.", "series": ["The 180° wall on (10-10), the zigzag inversion boundary IDB*, in bulk GaN that is strained across its polar axis, changing the biaxial strain"], "lab_check": "No measured barrier or binding energy was found, nor any directly measured wall energy, so those are unchecked. The main method met five of six marks on walls' structure and gap, which were set beforehand. At GaN's (10-10) wall one domain's Ga layers lie 7.5 pm along c from the other's N layers, against a measured 8 ± 1 (7% less), and the wall expands by 4.7 pm, against 0 ± 4, which is the miss (1.7% of the planes' spacing; Labat et al., doi:10.1021/acsnano.5b03857). That plane is lower than (11-20), as is seen. The gap there is unchanged within 0.4%, where luminescence suggests a fall of 0.55% (arXiv:1607.04036). That met its mark only barely, so small changes of a gap shouldn't be trusted. In GaN with 31% Sc, the steps between facing columns are 2% larger for the metals, and 15% smaller for N, than those imaged in a film that its authors modelled at that share (arXiv:2312.08645).", "wall_energy_mJ_per_m2": {"r²SCAN+rVV10": 383.7, "r²SCAN": 360.4, "PBEsol": 357.8, "LDA": 391.5, "HSE06": 347.3}, "barrier_to_one_step_mJ_per_m2": {"r²SCAN+rVV10": 660.1, "r²SCAN": 649.9, "PBEsol": 632.3, "LDA": 674.6, "HSE06": 653.0}, "agreement": "The methods agree on the sign of the wall's energy, and span 11% of the largest value. The methods agree on the sign of the barrier, and span 6% of the largest value.", "frame": "The wall lies in the xy plane, with the domain A above it and B below, and a step moves it upwards, so that B grows. From the non-polar parent, A's cations are shifted against its anions towards +x, and B's towards −x, and at a 90° wall both towards +z as well. A row is a line of atoms along x.", "in_r²SCAN+rVV10": {"single_domain": {"lattice_Å": {"a": 3.113, "c": 5.225}, "tensile_stress_GPa": {"a": -9.7, "c": 0.0}, "change_of_polarisation_as_the_wall_passes_by_Berry_phases_µC_per_cm2": 285.3}, "expansion_across_the_wall_pm": 4, "offset_of_A's_cation_lattice_from_B's_along_x_and_y_pm": [74, 0], "rows_across_the_wall": {"columns": "element, height above the wall (Å), shift along x (Å) from the middle of its three anions in the basal plane and the two along c", "rows": ["Ga -4.5 -0.671", "Ga -3.6 -0.678", "Ga -1.8 -0.673", "Ga -0.9 -0.535", "Ga 0.9 0.535", "Ga 1.8 0.673", "Ga 3.6 0.679", "Ga 4.5 0.670", "Ga 6.3 0.672"]}, "bonds_and_charges": {"about": "An ion's neighbours are the counter-ions within 1.27 times the mean of its three shortest bonds.", "in_a_domain": {"Ga": {"ions_by_number_of_neighbours": {"4": 2}, "shortest_mean_longest_bond_Å": [1.919, 1.925, 1.941], "least_and_most_Bader_charge": [1.68, 1.68]}, "N": {"least_and_most_Bader_charge": [-1.68, -1.68]}}, "within_2.9_Å_of_the_wall": {"Ga": {"ions_by_number_of_neighbours": {"4": 4}, "shortest_mean_longest_bond_Å": [1.896, 1.917, 1.97], "least_and_most_Bader_charge": [1.68, 1.69]}, "N": {"least_and_most_Bader_charge": [-1.69, -1.68]}}, "the_same_at_the_top_of_the_step": {"Ga": {"ions_by_number_of_neighbours": {"3": 1, "4": 4}, "shortest_mean_longest_bond_Å": [1.857, 1.908, 2.037], "least_and_most_Bader_charge": [1.66, 1.7]}, "N": {"least_and_most_Bader_charge": [-1.72, -1.67]}}}, "step": {"wall's_area_in_the_cell_Å2": 16.3, "images'_energies_meV": [0, 84, 442, 671, 610, 613, 670, 313, 0], "share_of_the_step's_dipole_by_formal_charges": [0.0, 0.06, 0.18, 0.34, 0.45, 0.55, 0.66, 0.86, 1.0], "furthest_move": "Ga, by 0.72 Å", "order": "The cell's 2 moving rows go one after another.", "field_that_would_tilt_every_image_below_the_start_to_first_order_MV_per_cm": 32.0}}, "in_r²SCAN": {"lattice_Å": {"a": 3.12, "c": 5.234}, "tensile_stress_GPa": {"a": -9.7, "c": 0.0}, "change_of_polarisation_as_the_wall_passes_by_Berry_phases_µC_per_cm2": 283.6}, "in_PBEsol": {"lattice_Å": {"a": 3.119, "c": 5.236}, "tensile_stress_GPa": {"a": -9.2, "c": 0.0}, "change_of_polarisation_as_the_wall_passes_by_Berry_phases_µC_per_cm2": 284.2}, "band_edges": {"about": "On the k-mesh, with the potentials lined up in the middles of the domains.", "r²SCAN+rVV10": {"gap_of_a_single_domain_eV": 2.436, "gap_of_the_cell_with_walls_eV": 2.509, "shifts_of_its_valence_and_conduction_edges_eV": [-0.02, 0.05]}, "HSE06": {"gap_of_a_single_domain_eV": 3.313, "gap_of_the_cell_with_walls_eV": 3.392, "shifts_of_its_valence_and_conduction_edges_eV": [-0.03, 0.05]}}, "structure_in_r²SCAN+rVV10": {"about": "The atoms within 5.5 Å of the plane where the domains were joined, in Å.", "cell": [[5.225, 0.0, 0.0], [0.0, 3.113, 0.0], [0.0, 1.557, 24.35]], "atoms": ["Ga -0.293 1.557 -4.505", "N 2.991 1.557 -4.508", "Ga 2.315 0.000 -3.618", "N 0.377 0.000 -3.610", "Ga -0.294 0.000 -1.803", "N 3.003 0.000 -1.817", "Ga 2.339 1.557 -0.954", "N 0.369 1.557 -0.948", "Ga 0.429 1.557 0.966", "N 2.399 1.557 0.960", "Ga 3.062 3.114 1.815", "N -0.234 3.114 1.829", "Ga 0.454 3.114 3.630", "N 2.391 3.114 3.622", "Ga 3.060 1.557 4.518", "N -0.223 1.557 4.520"]}, "run_times": ["r²SCAN+rVV10 relaxation of the unit cell in our DFT code, with starts or steps proposed by the learned potential PET-MAD, and its Berry phases, 2 runs (4 atoms): 25 to 32 s each on 8 vCPUs (AMD EPYC).", "r²SCAN+rVV10 relaxations and elastic bands of a clean wall in our DFT code, with starts or steps proposed by the learned potential PET-MAD (36 atoms): 641 s on 8 vCPUs (AMD EPYC).", "r²SCAN+rVV10 single points in our DFT code, with a search for lower electronic states (36 atoms): 42 s on 8 vCPUs (AMD EPYC).", "LDA relaxation of the unit cell in our DFT code, with starts or steps proposed by the learned potential PET-MAD, and its Berry phases, 2 runs (4 atoms): 28 to 38 s each on 8 vCPUs (AMD EPYC).", "LDA single points in our DFT code, with a search for lower electronic states (36 atoms): 27 s on 8 vCPUs (AMD EPYC).", "HSE06 relaxation of the unit cell in our DFT code, with starts or steps proposed by the learned potential PET-MAD, 2 runs (4 atoms): 28 s each on 8 vCPUs (AMD EPYC).", "HSE06 single points in our DFT code, with a search for lower electronic states (36 atoms): 28 s on one H200.", "r²SCAN relaxation of the unit cell in our DFT code, with starts or steps proposed by the learned potential PET-MAD, and its Berry phases, 2 runs (4 atoms): 25 to 29 s each on 8 vCPUs (AMD EPYC).", "r²SCAN relaxations and elastic bands of a clean wall in our DFT code, with starts or steps proposed by the learned potential PET-MAD (36 atoms): 317 s on 8 vCPUs (AMD EPYC).", "r²SCAN single points in our DFT code, with a search for lower electronic states (36 atoms): 30 s on 8 vCPUs (AMD EPYC).", "PBEsol relaxation of the unit cell in our DFT code, with starts or steps proposed by the learned potential PET-MAD, and its Berry phases, 2 runs (4 atoms): 22 to 30 s each on 8 vCPUs (AMD EPYC).", "PBEsol relaxations and elastic bands of a clean wall in our DFT code, with starts or steps proposed by the learned potential PET-MAD (36 atoms): 315 s on 8 vCPUs (AMD EPYC).", "PBEsol single points in our DFT code, with a search for lower electronic states (36 atoms): 27 s on 8 vCPUs (AMD EPYC)."]}